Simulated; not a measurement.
{"formula": "BiNbF10", "space_group": "P-1", "property": "large polarons", "method": {"name": "r²SCAN+rVV10, by Fröhlich's model and Feynman's solution of it, from the band masses, the Born charges and the vibrations at Γ, with the response to a field in r²SCAN", "program": "dft", "known_error": "In our tests on six simple semiconductors and halides, the electrons' coupling lay within 20% of the value that follows from measurements in five (listed by Devreese, arXiv:cond-mat/0004497) and was half of it in CuCl (whose measured phonon we took from memory), and holes, edges of d or f bands and compounds of Pb, Bi or Po weren't tested."}, "notes": ["Spin–orbit coupling is left out. Where an edge is made of the levels of Bi, other than s levels, it can change that carrier's mass severalfold, and the other values change with the mass.", "Masses are in electron masses, at the polar phonons' energy from each band edge, and α is the Fröhlich coupling. The model leaves out short-range forces, which can trap a carrier whatever its α.", "Here k is in the reciprocal vectors of the cell that is given.", "The remaining notes are on the crystal's structure and ground state.", "The gap of a halide in r²SCAN+rVV10 is typically 25 to 35% too narrow, by our tests."], "caution": "Some of these results are doubtful; see the notes after them.", "structure": {"cell": {"a": 5.659, "b": 7.406, "c": 9.037, "alpha": 85.27, "beta": 71.77, "gamma": 79.63}, "sites": [["Bi", "2i", 0.0192, 0.2823, 0.3259], ["Nb", "2i", 0.3309, 0.1264, 0.7839], ["F", "2i", 0.0265, 0.2774, 0.8301], ["F", "2i", 0.0719, 0.8181, 0.4595], ["F", "2i", 0.136, 0.3265, 0.0988], ["F", "2i", 0.1503, 0.9262, 0.7245], ["F", "2i", 0.2998, 0.5485, 0.6529], ["F", "2i", 0.2164, 0.4535, 0.3689], ["F", "2i", 0.3449, 0.0781, 0.2814], ["F", "2i", 0.2742, 0.9777, 0.9635], ["F", "2i", 0.4215, 0.165, 0.5698], ["F", "2i", 0.5242, 0.2721, 0.8283]], "relaxed_in": "r²SCAN+rVV10", "starting_structure": "a guess, made by putting other elements into another crystal's structure, and relaxing or resizing it with learned potentials"}, "values": {"electron_frohlich_coupling": 7.03, "electron_polaron_binding_meV": null, "electron_polaron_mass_m_e": null, "hole_frohlich_coupling": 15.2, "hole_polaron_binding_meV": null, "hole_polaron_mass_m_e": null, "mean_longitudinal_polar_phonon_meV": 39}, "ground_state": {"method": "r²SCAN+rVV10", "program": "dft", "energy_above_hull_meV_per_atom": 10, "magnetic_order": "none"}, "notes_on_the_results": {"notes": ["ε∞ is 2.35 and ε₀ is 6.69, and 1/ε∞ − 1/ε₀, as a mean over directions, is 0.270. The longitudinal polar modes that screen most lie between 21 and 92 meV. One mean stands for them only roughly.", "Electrons, at Γ: the conductivity mass is 1.8, and α uses ⟨√m⟩² = 1.8. Summed over the polar modes, α is 7.03, and with a mean phonon of 39 meV the length √(ħ/2mω) is 7.4 Å. The polaron is bound by 317 meV, and its mass is 31. The polaron's binding and mass count as no value, since so strongly coupled a carrier may well trap itself and hop, which a large polaron's model doesn't describe.", "Holes, at the zone-boundary point k = (0, 0, 0.5): the conductivity mass is 5.5, and α uses ⟨√m⟩² = 8.8. Summed over the polar modes, α is 15.17, and with a mean phonon of 39 meV the length √(ħ/2mω) is 3.3 Å. The polaron is bound by 1050 meV, and its mass is 29000. With the band's anisotropy, the coupling is taken to add to the polaron's mass as α = 23.23 would in a round band. By direction and band, the masses run from about 2.4 to 89 or more, so one mass stands for them only roughly. The polaron's binding and mass count as no value, since so strongly coupled a carrier may well trap itself and hop, which a large polaron's model doesn't describe. Another valley at the zone-boundary point k = (0.5, 0, 0.5), 0.12 eV further from the gap, is left out.", "The remaining notes are on the crystal's structure and ground state.", "The crystal's relaxation moved far from the starting structure."]}, "run_times": {"this_property": ["r²SCAN+rVV10 finite-difference Γ-point phonons with their ground state (24 atoms, 32 k-points): 8.6 min on 16 vCPUs (Intel Xeon).", "r²SCAN DFPT permittivity and Born charges with their ground state (24 atoms, 32 k-points, further k-points of its own for the field's response): 91 s on 16 vCPUs (Intel Xeon).", "r²SCAN+rVV10 single point with band energies, 5 runs (24 atoms, 32 k-points): from 12 s (bands at 22 k-points) to 47 s (bands at 189 k-points) on 16 vCPUs (Intel Xeon), summing to 2.2 min.", "Together these used 3.3 vCPU-hours."]}}